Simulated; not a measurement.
{"formula": "Sb2TeS2", "space_group": "R-3m", "property": "effective masses", "method": {"name": "r²SCAN+rVV10 without spin–orbit coupling or phonons, as the bare bands' conductivity masses, averaged over each edge's carriers at 300 K", "program": "The DFT code and BoltzTraP2 26.3.1", "known_error": "In our tests against HSE06 with spin–orbit coupling, r²SCAN's mean masses were 8% off for the electrons of 12 semiconductors and 13% off for the holes of nine, which were mostly too light."}, "notes": ["A carrier's mass is the harmonic mean over directions.", "The distance to the next band is the least at one k-point, among the states within 0.1 eV of the edge.", "Spin–orbit coupling on its heavy atoms can change the masses markedly.", "Coordinates of k are in the reciprocal axes of the conventional cell.", "The remaining notes are on the crystal's structure and ground state.", "Without spin–orbit coupling, a narrow gap in r²SCAN+rVV10 of a compound of Sb, Te, Hg or Tl can be too wide as well as too narrow.", "With spin–orbit coupling a gap in r²SCAN+rVV10 is usually too narrow, so it needn't be nearer the real one than the gap without."], "caution": "The crystal's structure or ground state is in some doubt; see the notes after the results.", "structure": {"cell": {"a": 4.026, "c": 28.829}, "sites": [["Sb", "6c", 0, 0, 0.4063], ["Te", "3a", 0, 0, 0], ["S", "6c", 0, 0, 0.2137]], "relaxed_in": "r²SCAN+rVV10", "starting_structure": "a calculated one from the Alexandria database"}, "values": {"electron_mass_mₑ": 0.18, "electron_masses_by_direction_mₑ": {"in the ab plane": 0.14, "along c": 0.54}, "electron_density_of_states_mass_mₑ": 0.66, "effective_density_of_conduction_states_at_300_K_per_cm3": 1.3e+19, "conduction_bottom_at": "near k = (0, 0.13, 1.21)", "distance_to_the_next_conduction_band_eV": 0.57, "hole_mass_mₑ": 0.53, "hole_masses_by_direction_mₑ": {"in the ab plane": 0.59, "along c": 0.45}, "hole_density_of_states_mass_mₑ": 2.0, "effective_density_of_valence_states_at_300_K_per_cm3": 6.9e+19, "valence_top_at": "near k = (0.25, 0, 1)", "distance_to_the_next_valence_band_eV": 0.27}, "ground_state": {"method": "r²SCAN+rVV10", "program": "dft", "energy_above_hull_meV_per_atom": 109, "magnetic_order": "none"}, "notes_on_the_results": {"notes": ["The remaining notes are on the crystal's structure and ground state.", "Another structure of this formula, one built by analogy with a form of Sb₂TeSe₂, in space group R3m, lies 65 meV per atom below the crystal."]}, "run_times": {"this_property": ["r²SCAN+rVV10 single point with band energies, 2 runs (5 atoms, 100 k-points): 5 s (bands at 2 k-points) and 6 s (bands at 49 k-points) on 4 vCPUs (AMD EPYC).", "r²SCAN+rVV10 single point with band energies, 5 runs (5 atoms, 100 k-points): from 6 s (bands at 258 k-points) to 9 s (bands at 271 k-points) on 16 vCPUs (AMD EPYC), summing to 38 s.", "BoltzTraP2, band interpolation and Boltzmann transport (5 atoms, 4 bands, 798 irreducible k-points): 33 s on 4 vCPUs (Intel Xeon).", "Together these used 13 vCPU-minutes."]}}